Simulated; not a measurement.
{"formula": "Tl3TeBr7", "space_group": "Cm", "property": "electric field gradients and quadrupole couplings", "method": {"name": "r²SCAN+rVV10", "program": "dft", "known_error": "In our tests on 74 crystals, 83 quadrupole couplings of various elements lay typically 10% from the measured ones, and within 25% four times in five, though small ones can be far off."}, "notes": ["The gradients are for atoms at rest. Vzz is the tensor's principal value of largest size. A coupling is the size of eQVzz/h, for the isotope's tabulated quadrupole moment Q (Stone, IAEA, INDC(NDS)-0833, 2021). A site's number counts its element's sites in the structure's order.", "Spin–orbit coupling is left out, which can move the gradients at and beside Tl and Te. In our tests it moved some heavy elements' by next to nothing, and Bi's in Bi₂Se₃ by over half.", "We haven't compared a gradient at Tl1 and Tl2 with measurement, so the known error doesn't cover it.", "The remaining notes are on the crystal's structure and ground state.", "Without spin–orbit coupling, the gap in r²SCAN+rVV10 of a halide of Tl or Pb is typically about 10% too narrow.", "With spin–orbit coupling a gap in r²SCAN+rVV10 is usually too narrow, so it needn't be nearer the real one than the gap without."], "caution": "The crystal's structure or ground state is in some doubt; see the notes after the results.", "values": {"sites": {"Tl1": {"Vzz_1e21_V_per_m2": -7.2, "asymmetry": 0.01}, "Tl2": {"Vzz_1e21_V_per_m2": -17.2, "asymmetry": 0.34}, "Te": {"Vzz_1e21_V_per_m2": -1.15, "asymmetry": 0.13}, "Br1": {"Vzz_1e21_V_per_m2": 40.3, "asymmetry": 0.13, "Vzz_axis": "towards a neighbouring Te", "isotope": "79Br", "quadrupole_coupling_size_MHz": 301, "highest_NQR_line_MHz": 151}, "Br2": {"Vzz_1e21_V_per_m2": 38.9, "asymmetry": 0.12, "Vzz_axis": "towards a neighbouring Te", "isotope": "79Br", "quadrupole_coupling_size_MHz": 290, "highest_NQR_line_MHz": 145}, "Br3": {"Vzz_1e21_V_per_m2": -16.4, "asymmetry": 0.66, "Vzz_axis": "at 86° to its shortest bond (to Tl)", "isotope": "79Br", "quadrupole_coupling_size_MHz": 122, "highest_NQR_line_MHz": 65.5}, "Br4": {"Vzz_1e21_V_per_m2": 38.5, "asymmetry": 0.08, "Vzz_axis": "towards a neighbouring Te", "isotope": "79Br", "quadrupole_coupling_size_MHz": 287, "highest_NQR_line_MHz": 144}, "Br5": {"Vzz_1e21_V_per_m2": 35.9, "asymmetry": 0.1, "Vzz_axis": "towards a neighbouring Te", "isotope": "79Br", "quadrupole_coupling_size_MHz": 268, "highest_NQR_line_MHz": 134}}}, "structure": {"cell": {"a": 11.548, "b": 9.513, "c": 8.696, "beta": 123.51}, "sites": [["Tl", "2a", 0, 0, 0], ["Tl", "4b", 0.0141, 0.3002, 0.5669], ["Te", "2a", 0.5072, 0, 0.059], ["Br", "2a", 0.3229, 0, 0.1587], ["Br", "2a", 0.7025, 0, 0.9747], ["Br", "2a", 0.9913, 0, 0.636], ["Br", "4b", 0.1478, 0.2884, 0.3034], ["Br", "4b", 0.353, 0.1959, 0.7912]], "relaxed_in": "r²SCAN+rVV10", "starting_structure": "a calculated one from the Alexandria database"}, "ground_state": {"method": "r²SCAN+rVV10", "program": "dft", "energy_above_hull_meV_per_atom": 73, "magnetic_order": "none"}, "notes_on_the_results": {"notes": ["By Löwdin's projections, Br1's p orbital along the axis of Vzz holds 1.53 electrons, and the two across it 1.89 each on average; Br2's p orbital along the axis of Vzz holds 1.54 electrons, and the two across it 1.90 each on average; Br4's p orbital along the axis of Vzz holds 1.54 electrons, and the two across it 1.88 each on average. These counts move charge from anions to cations, so they compare only between sites with like neighbours, and to about 0.03 electron. In our tests such counts followed large changes of a gradient, but not always those of about 10%.", "The remaining notes are on the crystal's structure and ground state.", "The crystal's relaxation moved far from the starting structure."]}, "run_times": {"this_property": ["r²SCAN+rVV10 single point with electric field gradients (11 atoms, 100 k-points): 14 s on 16 vCPUs (Intel Xeon).", "r²SCAN+rVV10 single point (11 atoms, 100 k-points): 19 s on 16 vCPUs (AMD EPYC).", "Together these used 8.8 vCPU-minutes."]}}